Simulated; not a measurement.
{"formula": "CeCrB4", "space_group": "Pbam", "property": "magnetic moments under pressure", "method": {"name": "r²SCAN, from cells of slightly less and more volume with the shape and atoms relaxed, at 0 K", "program": "dft", "known_error": "In our tests of r²SCAN on three strongly magnetic metals, the net moment's fall with pressure was within 12% of the measured one in two of them, but three times too small in YFe₂, and in 29 crystals whose d ln m/d ln V was 1 or more, another meta-GGA found no magnetic order in half, and typically differed by a factor of two in the rest."}, "notes": ["The remaining notes are on the crystal's structure and ground state.", "r²SCAN leaves the 4f electron of trivalent Ce at the Fermi level, which can make an insulator a metal. A partly filled 4f shell has several states in r²SCAN, and a calculation can end in one that is up to 0.1 eV per atom above the lowest.", "r²SCAN can give a metal moments that are too large, or that the real one lacks, and can choose the wrong order."], "structure": {"cell": {"a": 5.99, "b": 11.583, "c": 3.55}, "sites": [["Ce", "4g", 0.1227, 0.1514, 0], ["Cr", "4g", 0.1265, 0.4157, 0], ["B", "4h", 0.0272, 0.6896, 0.5], ["B", "4h", 0.1124, 0.5457, 0.5], ["B", "4h", 0.1395, 0.9675, 0.5], ["B", "4h", 0.2199, 0.816, 0.5]], "relaxed_in": "r²SCAN", "starting_structure": "a calculated one from the Materials Project"}, "values": {"log_moment_slope_with_log_volume": 3.06, "hydrostatic_bulk_modulus_GPa": 196}, "ground_state": {"method": "r²SCAN", "program": "dft", "energy_above_hull_meV_per_atom": 0, "magnetic_order": "antiferromagnetic"}, "notes_on_the_results": {"notes": ["With 2% less and more volume (steps of 0.02 in ln V), and the shape and atoms relaxed, in the same magnetic order, the pressure changes by +4.10 and −3.74 GPa, which is a bulk modulus of 196 GPa. Each 1% of volume changes a by 0.31%, b by 0.30% and c by 0.39%.", "The integral of the spin density's size, which is 0.38 μB per atom, changes by −5.94% when squeezed and by +6.30% when stretched, so d ln m/d ln V is 3.06."]}, "run_times": {"this_property": ["r²SCAN relaxation in a fixed cell, 6 runs (24 atoms, 360 k-points, spin-polarised): from 3.6 min (1 step) to 9.4 min (6 steps) on 16 vCPUs (AMD EPYC), summing to 39 min."]}}